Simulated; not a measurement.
{"formula": "Sc6CuC4", "space_group": "Cmcm", "property": "orbital make-up of the electronic states", "method": {"name": "r²SCAN, with Löwdin's projections of the states", "program": "our DFT code", "known_error": "In our tests on 61 crystals, our DFT code and VASP agreed within 0.05 eV on a centre and 1 point on a share nine times in ten, but another choice of orbitals often changes a share by 10 to 60% of itself, and typically moves a centre by 0.1 eV, or by 0.3 for an early metal's d and 0.7 for a metal's p."}, "notes": ["Our DFT code projects the states on free atoms' orbitals, made orthogonal by Löwdin's method, and our own script averages over energy, so counts and shares are approximate.", "A shell's centre is the mean energy of the middle 80% of its filled states, over all its element's atoms, and its marks are the means around their 10% and 90% points. Its count includes its share of the bonds, so a formally empty shell has one too.", "Energies are from the Fermi level, and states are counted down to −12 eV, or −17 for Sc 3d and C 2p. A shell may have gaps between its marks, so its centre is a mean and needn't be a level. Weight in a distant band can pull a mark far out, and the centre too.", "Densities of states are of both spins, and are converged to about 5%, except beside narrow peaks and in dips. Those at the Fermi level are averaged over about 0.1 eV, so beside a steep edge they take in its tail.", "The rest of the states lies in shells that aren't named, such as most elements' outer s, or in no orbital, as between the atoms. Most metals' empty p shells aren't projected on, so their neighbours' counts and shares take in part of that weight.", "The d shell of Sc is wide enough to take in part of the neighbours' states, so its weight in the filled states and at the Fermi level can be too high."], "values": {"filled_shells": {"Sc 3d": {"electrons_per_atom": 1.7, "centre_eV": null, "lower_mark_eV": null, "upper_mark_eV": -0.7}, "Cu 3d": {"electrons_per_atom": 9.7, "centre_eV": -3.56, "lower_mark_eV": -3.8, "upper_mark_eV": -3.1}, "C 2p": {"electrons_per_atom": 3.5, "centre_eV": -1.8, "lower_mark_eV": -3.2, "upper_mark_eV": -0.8}}, "states_at_the_fermi_level_per_eV_per_atom": 0.28, "mean_states_per_eV_per_atom_in_ranges_from_the_fermi_level": {"−1.5 to 0 eV": 0.65, "−0.3 to 0 eV": 0.2, "0 to 0.3 eV": 0.61, "0 to 1.5 eV": 0.48}, "shares_at_the_fermi_level_percent": {"Sc 3d": 58, "C 2p": 17, "Cu 3d": 3, "the rest": 22}, "states_at_the_fermi_level_per_eV_per_atom_of_its_element": {"Sc 3d": 0.3, "Cu 3d": 0.1, "C 2p": 0.13}}, "structure": {"cell": {"a": 3.428, "b": 11.058, "c": 17.417}, "sites": [["Sc", "4a", 0, 0, 0], ["Sc", "4c", 0, 0.1755, 0.25], ["Sc", "8f", 0, 0.2697, 0.5754], ["Sc", "8f", 0, 0.47, 0.1464], ["Cu", "4c", 0, 0.8688, 0.25], ["C", "8f", 0, 0.0946, 0.1342], ["C", "8f", 0, 0.363, 0.0413]], "relaxed_in": "r²SCAN", "starting_structure": "a calculated one from the Alexandria database"}, "ground_state": {"method": "r²SCAN", "program": "our DFT code", "energy_above_hull_meV_per_atom": 109, "magnetic_order": "none"}, "notes_on_the_results": {"notes": ["Part of Sc 3d lies far down, among the s bands, which pull its lower mark down to −7.1 eV, and can pull its centre too, which comes out at −2.15 eV, so neither is given as a value.", "Within 1.5 eV of the Fermi level the density of states, per eV and atom and averaged over about 0.1 eV, is highest (1.51) at the lower end of that range. Within 1.5 eV of the Fermi level it is lowest (0.17) at −0.35 eV."]}, "run_times": {"this_property": ["Our DFT code, r²SCAN single point with density of states (22 atoms, 363 k-points, 1,600-point k-mesh for the density of states): 1.9 min on 16 vCPUs (Intel Xeon)."]}}